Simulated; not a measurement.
{"formula": "Ru2ZrGa", "space_group": "P4/mmm", "property": "Bader charges", "method": {"name": "r²SCAN, with Bader's analysis of the density", "program": "our DFT code", "known_error": "In our tests on over 100 crystals, our DFT code's and VASP's mean charges of an element differed by 0.01 e in the median, and by about 0.3 e at most, in perchlorates, where our DFT code's match a calculation with all the electrons."}, "notes": ["A Bader charge is not an oxidation state: in a salt it's usually smaller, and in an alloy it also counts how the atoms share the space.", "Our own script averages the atoms' charges, and gives any maximum of the density on a bond between two like atoms of a non-metal or metalloid to those atoms.", "Electrons between the atoms, as in an electride, count as an atom's unless the density has a maximum there."], "caution": "The crystal's structure or ground state is in some doubt; see the notes after the results.", "values": {"mean_charges_e": {"Ru": -0.97, "Zr": 1.58, "Ga": 0.36}, "mean_basin_volumes_Å3": {"Ru": 18.5, "Zr": 12.4, "Ga": 12.3}}, "structure": {"cell": {"a": 3.181, "c": 6.097}, "sites": [["Ru", "2g", 0, 0, 0.2675], ["Zr", "1c", 0.5, 0.5, 0], ["Ga", "1d", 0.5, 0.5, 0.5]], "relaxed_in": "r²SCAN", "starting_structure": "a calculated one from the Open Quantum Materials Database"}, "ground_state": {"method": "r²SCAN", "program": "our DFT code", "energy_above_hull_meV_per_atom": 35, "magnetic_order": "none"}, "notes_on_the_results": {"notes": ["The remaining notes are on the crystal's structure and ground state.", "Another structure of this formula, one from the Materials Project in space group Fm-3m, lies 30 meV per atom below the crystal."]}, "run_times": {"this_property": ["Our DFT code, r²SCAN single point with Bader charges (4 atoms, 3,388 k-points): 28 s on 4 vCPUs (Intel Xeon)."]}}